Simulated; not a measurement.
{"formula": "Mn2Pd3Pt3", "space_group": "Pmmm", "property": "orbital make-up of the electronic states", "method": {"name": "r²SCAN, with Löwdin's projections of the states", "program": "our DFT code", "known_error": "In our tests on 61 crystals, our DFT code and VASP agreed within 0.05 eV on a centre and 1 point on a share nine times in ten, but another choice of orbitals often changes a share by 10 to 60% of itself, and typically moves a centre by 0.1 eV, or by 0.3 for an early metal's d and 0.7 for a metal's p."}, "notes": ["Our DFT code projects the states on free atoms' orbitals, made orthogonal by Löwdin's method, and our own script averages over energy, so counts and shares are approximate.", "A shell's centre is the mean energy of the middle 80% of its filled states, over all its element's atoms, and its marks are the means around their 10% and 90% points. Its count includes its share of the bonds, so a formally empty shell has one too.", "Energies are from the Fermi level, and states are counted down to −12 eV. A shell may have gaps between its marks, so its centre is a mean and needn't be a level. Weight in a distant band can pull a mark far out, and the centre too.", "Densities of states are of both spins, and are converged to about 5%, except beside narrow peaks and in dips. Those at the Fermi level are averaged over about 0.1 eV, so beside a steep edge they take in its tail.", "The rest of the states lies in shells that aren't named, such as most elements' outer s, or in no orbital, as between the atoms. Most metals' empty p shells aren't projected on, so their neighbours' counts and shares take in part of that weight.", "These states are calculated without spin–orbit coupling, which would split Pt 5d.", "The remaining notes are on the crystal's structure and ground state.", "r²SCAN can give a metal moments that are too large, or that the real one lacks, and can choose the wrong order."], "values": {"filled_shells": {"Mn 3d": {"electrons_per_atom": 5.4, "centre_eV": -2.99, "lower_mark_eV": -5.1, "upper_mark_eV": -1.1}, "Pd 4d": {"electrons_per_atom": 9.3, "centre_eV": -2.99, "lower_mark_eV": -5.2, "upper_mark_eV": -0.9}, "Pt 5d": {"electrons_per_atom": 9.1, "centre_eV": -3.17, "lower_mark_eV": -5.4, "upper_mark_eV": -0.8}}, "states_at_the_fermi_level_per_eV_per_atom": 0.87, "mean_states_per_eV_per_atom_in_ranges_from_the_fermi_level": {"−1.5 to 0 eV": 1.19, "−0.3 to 0 eV": 0.87, "0 to 0.3 eV": 0.7, "0 to 1.5 eV": 0.34}, "shares_at_the_fermi_level_percent": {"Pt 5d": 40, "Pd 4d": 39, "Mn 3d": 7, "the rest": 14}, "states_at_the_fermi_level_per_eV_per_atom_of_its_element": {"Mn 3d": 0.24, "Pd 4d": 0.9, "Pt 5d": 0.94}}, "structure": {"cell": {"a": 3.906, "b": 3.903, "c": 7.811}, "sites": [["Mn", "2q", 0, 0, 0.2495], ["Pd", "1e", 0, 0.5, 0], ["Pd", "2t", 0.5, 0.5, 0.2494], ["Pt", "1b", 0.5, 0, 0], ["Pt", "1d", 0.5, 0, 0.5], ["Pt", "1g", 0, 0.5, 0.5]], "relaxed_in": "r²SCAN", "starting_structure": "a calculated one from the Alexandria database"}, "ground_state": {"method": "r²SCAN", "program": "our DFT code", "energy_above_hull_meV_per_atom": 0, "magnetic_order": "antiferromagnetic"}, "notes_on_the_results": {"notes": ["Within 1.5 eV of the Fermi level the density of states, per eV and atom and averaged over about 0.1 eV, is highest (1.68) at −1.10 eV. Within 1.5 eV of the Fermi level it is lowest (0.11) at +1.40 eV."]}, "run_times": {"this_property": ["Our DFT code, r²SCAN single point with density of states (16 atoms, 243 k-points, 1,445-point k-mesh for the density of states, spin-polarised): 68 s on 16 vCPUs (AMD EPYC)."]}}